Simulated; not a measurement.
{"formula": "BaMgSb2", "space_group": "I4/mmm", "property": "relaxed structure and formation energy", "method": {"name": "r²SCAN+rVV10", "program": "dft", "known_error": "On compounds with a large volume per atom in our tests, it missed measured formation enthalpies by 0.06 eV per atom and volumes by 1.7% on average. Its competing phases and elements may have used one too. Put on one zero, their energies agreed within 0.13 meV per atom in nine of ten, but about one magnetic run in fifty ended in another state."}, "notes": ["A learned potential took the relaxation's first steps, and DFT finished it. No distortion of lower symmetry was looked for, except any that an order of spins or orbitals brings, so the crystal may be unstable against one.", "The values with spin–orbit coupling rest on a further run, with no atom moved. All the others leave it out.", "The hull is built from a list of measured and predicted phases of these elements, in the same method. Most of those were relaxed by a learned potential and then loosely by DFT, which in a few left the potential's cell as it was.", "The states at the Fermi level are averaged over about 0.1 eV.", "A label such as Sb1 counts that element's sites, in the structure's order.", "The formation energy is relative to bcc Ba, hcp Mg and rhombohedral Sb.", "Our list of phases has no other structure of this formula, so none was compared."], "values": {"formation_energy_eV_per_atom": -0.93, "energy_above_hull_meV_per_atom": 8, "cohesive_energy_eV_per_atom": 3.34, "band_gap_eV": 0.0, "states_at_fermi_level_per_eV_per_atom": 0.16, "unenhanced_sommerfeld_coefficient_mJ_per_K2_per_mol_of_atoms": 0.38, "density_g_per_cm3": 5.25, "volume_Å3_per_atom": 32.05, "magnetic_order": "none", "formation_energy_with_spin_orbit_eV_per_atom": -0.932, "band_gap_with_spin_orbit_eV": 0.0, "states_at_fermi_level_with_spin_orbit_per_eV_per_atom": 0.18, "dimensions_of_bonding": 3, "is_polar": false, "nearest_neighbours_Å": {"Mg–Sb": 2.87, "Sb–Sb": 3.21, "Ba–Sb": 3.57}, "neighbours": {"Ba": "8 Sb (4 at 3.57 and 4 at 3.64 Å)", "Mg": "4 Sb at 2.87 Å and 4 Mg at 3.21 Å", "Sb1": "4 Sb at 3.21 Å and 4 Ba at 3.57 Å", "Sb2": "4 Mg at 2.87 Å and 4 Ba at 3.64 Å"}, "lowest_mixture_of_other_formulas": [{"formula": "BaMg2Sb2", "space_group": "P-3m1", "share_of_atoms": 0.625, "formation_energy_eV_per_atom": -0.958, "structure_is_from": "the Materials Project"}, {"formula": "BaSb2", "space_group": "P2_1/m", "share_of_atoms": 0.375, "formation_energy_eV_per_atom": -0.903, "structure_is_from": "the Materials Project"}], "energy_above_that_mixture_meV_per_atom": 8}, "structure": {"cell": {"a": 4.544, "c": 24.833}, "sites": [["Ba", "4e", 0, 0, 0.1109], ["Mg", "4d", 0, 0.5, 0.25], ["Sb", "4c", 0, 0.5, 0], ["Sb", "4e", 0, 0, 0.3205]], "relaxed_in": "r²SCAN+rVV10", "before_relaxation": {"source": "a calculated one from the Open Quantum Materials Database", "space_group": "I4/mmm", "cell": {"a": 4.584, "c": 25.083}, "sites": [["Ba", "4e", 0, 0, 0.111], ["Mg", "4d", 0, 0.5, 0.25], ["Sb", "4c", 0, 0.5, 0], ["Sb", "4e", 0, 0, 0.321]]}}, "notes_on_the_results": {"notes": ["The relaxed crystal is itself among the listed phases, one from OQMD.", "No moments survive from a start with parallel spins.", "It has no gap, as the valence and conduction bands overlap, by at least 0.26 eV.", "With spin–orbit coupling it has no gap, as the valence and conduction bands overlap by at least 0.13 eV. Without it there is none, as they overlap by at least 0.26 eV. The two overlaps come from different k-points, so a change in them needn't all be the coupling's."]}, "run_times": {"relaxation_and_ground_state": ["The learned potential PET-MAD, first guess at the structure, which DFT may not use (8 atoms): 15 s on 4 vCPUs (AMD EPYC).", "r²SCAN+rVV10 single point, 5 runs (8 atoms): from 9 s (49 k-points, spin-polarised, light settings) to 17 s (400 k-points) on 4 vCPUs (AMD EPYC), summing to 60 s.", "r²SCAN+rVV10 relaxation (8 atoms, 100 k-points, 5 steps): 15 s on 4 vCPUs (AMD EPYC).", "r²SCAN+rVV10 relaxation (8 atoms, 400 k-points, 5 steps): 13 s on 16 vCPUs (AMD EPYC).", "r²SCAN+rVV10 single point with band energies, 3 runs (8 atoms, 243 k-points): from 9 s (bands at 56 k-points) to 14 s (bands at 292 k-points) on 16 vCPUs (AMD EPYC), summing to 35 s.", "r²SCAN+rVV10 single point with band energies (8 atoms, 243 k-points, bands at 29 k-points): 16 s on 4 vCPUs (AMD EPYC).", "r²SCAN+rVV10 single point with density of states (8 atoms, 147 k-points, 1,176-point k-mesh for the density of states): 10 s on 16 vCPUs (Intel Xeon).", "r²SCAN+rVV10+SOC single point with density of states (8 atoms, 147 k-points, 1,176-point k-mesh for the density of states): 98 s on 16 vCPUs (AMD EPYC).", "r²SCAN+rVV10+SOC single point with band energies (8 atoms, 147 k-points, bands at 11 k-points): 12 s on 16 vCPUs (AMD EPYC).", "Together these used 52 vCPU-minutes."]}}